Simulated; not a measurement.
{"formula": "MgAu2Ga3", "space_group": "Immm", "property": "Mössbauer parameters", "of": {"nucleus": "197Au"}, "method": {"name": "r²SCAN", "program": "dft", "known_error": "Those of linear gold(I) were 11 to 38% too small, and those of square-planar gold(III) up to 1.9 mm/s off, most of all where the measured one is near zero."}, "notes": ["Spin–orbit coupling is left out, which can move the gradients at and beside Au. In our tests it moved some heavy elements' by next to nothing, and Bi's in Bi₂Se₃ by over half.", "The line was fitted to shifts from −1.47 to +2.45 mm/s, so one outside that range may be further off."], "values": {"sites": {"Au1": {"isomer_shift_mm_per_s": null, "quadrupole_splitting_mm_per_s": -1.67, "Vzz_1e21_V_per_m2": -14.9, "asymmetry": 0.61, "Vzz_axis": "along b (towards a neighbouring Au)"}, "Au2": {"isomer_shift_mm_per_s": null, "quadrupole_splitting_mm_per_s": 2.52, "Vzz_1e21_V_per_m2": 23.1, "asymmetry": 0.42, "Vzz_axis": "along c"}}}, "structure": {"cell": {"a": 3.982, "b": 8.375, "c": 13.082}, "sites": [["Mg", "4i", 0, 0, 0.3818], ["Au", "4g", 0, 0.331, 0], ["Au", "4j", 0.5, 0, 0.2205], ["Ga", "4h", 0, 0.356, 0.5], ["Ga", "8l", 0, 0.2056, 0.181]], "relaxed_in": "r²SCAN", "starting_structure": "a calculated one from the Alexandria database"}, "ground_state": {"method": "r²SCAN", "program": "dft", "energy_above_hull_meV_per_atom": 47, "magnetic_order": "none"}, "notes_on_the_results": {"notes": ["The parameters are for atoms at rest. Velocities are for the γ ray of 77.3 keV. The splitting has the sign of eQVzz, for the ground level's tabulated quadrupole moment Q of +547 mb (Stone, IAEA, INDC(NDS)-0833, 2021). A site's number counts its element's sites in the structure's order.", "At Au1 the isomer shift comes out as +4.09 mm/s.", "At Au2 the isomer shift comes out as +3.77 mm/s.", "By Löwdin's projections in the DFT code, Au1's d orbitals hold 9.62 electrons, and dxy + dx²−y² − (dxz + dyz)/2 − dz² is −0.03, with z along the axis of Vzz; Au2's d orbitals hold 9.59 electrons, and dxy + dx²−y² − (dxz + dyz)/2 − dz² is −0.10, with z along the axis of Vzz. These counts move charge from anions to cations, so they compare only between sites with like neighbours, and to about 0.03 electron. A positive imbalance makes Vzz more positive, but uneven p orbitals, which aren't counted, often outweigh it.", "The isomer shift is against a source in Pt, from the density at the nucleus by a straight line that is fitted to the measured shifts of 12 sites. It misses those by nearly a fifth of their range, so the shift isn't given as a value."]}, "run_times": {"this_property": ["r²SCAN single point with electric field gradients (12 atoms, 864 k-points): 44 s on 4 vCPUs (Intel Xeon).", "r²SCAN single point with electric field gradients on a coarser k-mesh as a check (12 atoms, 432 k-points): 28 s on 4 vCPUs (Intel Xeon).", "r²SCAN single point (12 atoms, 384 k-points): 47 s on 4 vCPUs (AMD EPYC).", "Together these used 7.9 vCPU-minutes."]}}